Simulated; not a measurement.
{"formula": "Rb2HgBr3Cl", "space_group": "Immm", "property": "spin–orbit splittings at the band edges", "method": {"name": "r²SCAN with spin–orbit coupling", "program": "dft", "known_error": "In our tests on 11 semiconductors with no atom heavier than tellurium, r²SCAN's split-off energies were typically 5% under the measured ones (in Carrier and Wei, arXiv:cond-mat/0403409), while its gaps are usually too narrow, and its spin splittings have had only one test against measurement (Sakano et al., arXiv:1205.3005)."}, "notes": ["The bands, and so the gap, were made self-consistent with spin–orbit coupling, with no atom moved.", "The crystal has an inversion, which with time reversal keeps every level twofold, so no band's spins are split.", "Coordinates of k are in the reciprocal axes of the conventional cell.", "The remaining notes are on the crystal's structure and ground state.", "The gap of a halide in r²SCAN+rVV10 is typically 25 to 35% too narrow, by our tests."], "structure": {"cell": {"a": 5.349, "b": 5.484, "c": 16.771}, "sites": [["Rb", "4i", 0, 0, 0.3655], ["Hg", "2a", 0, 0, 0], ["Br", "2d", 0.5, 0, 0.5], ["Br", "4i", 0, 0, 0.1642], ["Cl", "2b", 0, 0.5, 0.5]], "relaxed_in": "r²SCAN+rVV10", "starting_structure": "a calculated one from the Alexandria database"}, "values": {"r²SCAN_gap_without_the_coupling_eV": 1.45, "r²SCAN_gap_with_the_coupling_eV": 1.4, "valence_top_at": "zone-boundary point k = (0.5, 0.5, 0)", "conduction_bottom_at": "Γ", "valence_spin_splitting_meV": 0, "valence_spin_splitting_coefficient_α_eV_Å": 0, "conduction_spin_splitting_meV": 0, "conduction_spin_splitting_coefficient_α_eV_Å": 0}, "ground_state": {"method": "r²SCAN+rVV10", "program": "dft", "energy_above_hull_meV_per_atom": 30, "magnetic_order": "none"}, "notes_on_the_results": {"notes": ["Without the coupling, neither edge is a threefold level that lies clear of the other bands, so no split-off energy is given."]}, "run_times": {"this_property": ["r²SCAN single point, 2 runs (7 atoms): 11 s (36 k-points) and 19 s (147 k-points) on 4 vCPUs (Intel Xeon).", "r²SCAN single point with band energies, 3 runs (7 atoms, 36 k-points): from 8 s (bands at 15 k-points) to 15 s (bands at 63 k-points) on 4 vCPUs (Intel Xeon), summing to 35 s.", "r²SCAN+SOC single point with band energies (7 atoms, 36 k-points, with a search for the band edges over many further k-points): 10 s on 16 vCPUs (Intel Xeon).", "Together these used 7.0 vCPU-minutes."]}}